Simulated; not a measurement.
{"formula": "SrO", "space_group": "Fm-3m", "property": "the optical frequencies, with the atoms that move in each", "method": {"name": "lattice dynamics at Γ, starting from the crystal as relaxed in AM05", "program": "VASP 6.6.1", "run_in": "AM05", "as_run": ["VASP calculated the vibrations at Γ from displacements in AM05, for the relaxed crystal."], "in_general": "The harmonic frequencies at the zone centre of the primitive cell are calculated in the ground state's own method and magnetic order, for a metal or an insulator. They leave out the longitudinal shift, anharmonicity and the rest of the zone, so they can't show that a crystal is stable. Against 15 or more crystals' measurements, r²SCAN's and HSE06's highest frequency was typically 2 or 3% off, more if soft. Our DFT code gives the force constants, or VASP the forces on displaced atoms, from which our own scripts take them. The scripts impose the crystal's symmetry and the acoustic sum rule, and find the modes."}, "notes": ["VASP calculated the vibrations at Γ from displacements in AM05, for the relaxed crystal."], "values": {"lowest_optical_vibration_at_Γ_in_cm⁻¹": 194, "highest_vibration_at_Γ_without_the_longitudinal_shift_in_cm⁻¹": 194}, "structure": {"cell": {"a": 5.142}, "sites": [["Sr", "4a", 0, 0, 0], ["O", "4b", 0.5, 0.5, 0.5]], "relaxed_in": "AM05", "starting_structure": "a measured one from the Crystallography Open Database"}, "notes_on_the_results": {"notes": ["Optical vibrations at Γ in cm⁻¹: 194 (×3). Its kinetic energy is 85% O and 15% Sr. In a polar crystal these are the transverse frequencies.", "Each element's frequency in cm⁻¹, if one of its atoms moved in every primitive cell, all in step, with the other atoms held, as a root mean square over sites and directions: Sr 76 and O 178. That leaves out the forces between an atom and its own copies, the nearest 3.6 Å away, so an atom that moved alone could be far faster. The root mean square of all the frequencies at Γ, with the three acoustic ones as zero, is 137 cm⁻¹."]}, "run_times": {"this_calculation": ["VASP, AM05 forces in one displaced cell for Γ phonons, 2 runs (2 atoms, 7×7×7 k-mesh): 25 to 36 s each on 16 vCPUs."]}}